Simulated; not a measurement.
{"material": "monolayer GeSe on Pt(111)", "family": "contacts to monolayer semiconductors", "design": {"channel": "GeSe", "contact": "Pt", "face": null}, "system": "monolayer GeSe on Pt(111)", "channel": "GeSe", "contact": "Pt", "contact_structure": "fcc", "contact_face": "(111)", "method": "One unstrained sheet on a slab of the contact, relaxed in r²SCAN+rVV10 by our DFT code, with 0.1 eV of Gaussian smearing, from a structure that the learned potential PET-MAD had chosen and relaxed. The Fermi level and the electrostatic potential are from r²SCAN+rVV10 single points in our DFT code. The work of separation is from r²SCAN+rVV10 single points on the whole and its two parts, in our DFT code. The free sheet's HSE06 band edges, from our DFT code, with corrections for spin–orbit coupling and the k-mesh from r²SCAN+rVV10 in VASP 6.6.1 (our patched build), are placed by the electrostatic potential at the sheet's innermost atoms. The values are the cells' weighted mean.", "check_against_measurements": {"summary": "Against published spectra of 18 monolayers on clean conductors (such as those of Bruix et al.), hole barriers were 0.20 eV off (root mean square, and 0.64 at worst), and the change from one channel to another 0.13 eV off, while three monolayer transistors' electron barriers (Xing et al. and Liu et al.) were 0.16 to 0.63 eV under the calculated ones. The change from one contact to another is much less sure: in those spectra it was 0.23 eV off, no better than predicting no change (0.20), and in devices, mostly of thicker flakes that were calculated as one sheet, it was 0.34 eV off against 0.42, a gain that rests on one laboratory's series, with only 5 of 14 large calculated changes measured at half their size or more. One more measured contact gave no result, as its relaxation didn't settle. A later comparison, with one spectrum each of MoSSe, WSSe, PtTe₂, phosphorene, arsenene and PbI₂ (such as that of Sakano et al.), was worse: their hole barriers were 0.38 eV off (0.73 for phosphorene), and a change of channel 0.41 eV, against 0.73 for predicting none. Beyond those, only the dichalcogenides of Mo and W, PtSe₂, InSe and GaSe were compared. The other properties, the metallic compounds and most of the other contacts weren't.", "properties": {"electron barrier": {"bar": "missed, with an error of 0.23 eV in a change of contact in spectra, against 0.20 for predicting no change, though it met the bar in devices and, over all the spectra, for a change of channel", "least_change_taken_as_resolved": "0.45 eV"}, "hole barrier": {"bar": "missed, with an error of 0.23 eV in a change of contact in spectra, against 0.20 for predicting no change, though it met the bar in devices and, over all the spectra, for a change of channel", "least_change_taken_as_resolved": "0.45 eV"}}, "failed": {"a barrier's change between two contacts, against spectra": "an error in a change of 0.23 eV, against a bar of 0.40 and 0.20 for predicting no change, though it beat that against devices"}}, "limits": "This is an ideal, clean and static contact to an undoped sheet, unlike a metal that is evaporated straight onto one. The free sheet's edges are moved rigidly, which leaves out the contact's screening of the gap and the mixing of their states. Barriers read from transistors can be far lower. Only pure Fe, Co and Ni have spin, and no charge density wave is looked for, though a contact's free top layer can relax into one. The sheet can shift one thin slab's work function by up to about 0.3 eV.", "caution": "Some of these results are doubtful; see the notes after them.", "definitions": "The electron barrier is the sheet's conduction edge less the Fermi level, and the hole barrier the Fermi level less its valence edge. The spacing is between the two facing planes of atoms. Each element of the sheet's lower face counts as a plane of its own, and the spacing is to the mean height of whichever lies lower. The work of separation parts the two without letting either relax.", "free_sheet": {"structure": "puckered", "lattice_A": [3.768, 4.628], "ionisation_energy_eV": 5.114, "electron_affinity_eV": 3.244}, "values": {"electron_barrier_eV": 1.156, "hole_barrier_eV": 0.714, "work_function_of_slab_underside_eV": 5.853, "vacuum_level_change_on_adding_sheet_eV": -1.26, "rigid_work_of_separation_J_per_m2": 2.494, "spacing_between_outer_planes_A": 2.07}, "cells": [{"contact_thickness": "4 planes", "contact_strains": [0.0101, -0.014], "area_A2": 139.51, "weight": 0.5, "values": {"electron_barrier_eV": 1.172, "hole_barrier_eV": 0.699, "work_function_of_slab_underside_eV": 5.864, "vacuum_level_change_on_adding_sheet_eV": -1.217, "rigid_work_of_separation_J_per_m2": 2.487, "spacing_between_outer_planes_A": 2.05}, "largest_force_eV_per_A": 0.023, "structure_from_learned_potential": {"cell_A": [[-7.537, 9.256, 0.0], [-11.305, -4.628, 0.0], [0.0, 0.0, 26.164]], "symbols": ["Ge", "Ge", "Se", "Se", "Ge", "Ge", "Se", "Se", "Ge", "Ge", "Se", "Se", "Ge", "Ge", "Se", "Se", "Ge", "Ge", "Se", "Se", "Ge", "Ge", "Se", "Se", "Ge", "Ge", "Se", "Se", "Ge", "Ge", "Se", "Se", "Pt", "Pt", "Pt", "Pt", "Pt", "Pt", "Pt", "Pt", "Pt", "Pt", "Pt", "Pt", "Pt", "Pt", "Pt", "Pt", "Pt", "Pt", "Pt", "Pt", "Pt", "Pt", "Pt", "Pt", "Pt", "Pt", "Pt", "Pt", "Pt", "Pt", "Pt", "Pt", "Pt", "Pt", "Pt", "Pt", "Pt", "Pt", "Pt", "Pt", "Pt", "Pt", "Pt", "Pt", "Pt", "Pt", "Pt", "Pt", "Pt", "Pt", "Pt", "Pt", "Pt", "Pt", "Pt", "Pt", "Pt", "Pt", "Pt", "Pt", "Pt", "Pt", "Pt", "Pt", "Pt", "Pt", "Pt", "Pt", "Pt", "Pt", "Pt", "Pt", "Pt", "Pt", "Pt", "Pt", "Pt", "Pt", "Pt", "Pt", "Pt", "Pt", "Pt", "Pt"], "positions_A": [[-24.408, 8.971, 16.178], [-22.774, 11.454, 18.98], [-24.55, 9.662, 18.62], [-22.805, 12.31, 16.583], [-20.856, 4.036, 15.978], [-19.121, 6.613, 19.0], [-20.845, 4.87, 18.55], [-19.226, 7.416, 16.47], [-21.14, 9.259, 16.044], [-18.948, 11.438, 18.88], [-20.878, 9.882, 18.549], [-18.831, 12.176, 16.398], [-17.261, 4.929, 15.845], [-15.258, 6.7, 19.164], [-17.185, 5.133, 18.696], [-15.282, 7.317, 16.72], [-17.199, 8.774, 16.255], [-15.193, 11.225, 18.932], [-17.17, 9.656, 18.631], [-15.21, 11.912, 16.465], [-13.232, 4.634, 15.902], [-11.462, 6.694, 19.104], [-13.349, 5.077, 18.61], [-11.459, 7.194, 16.643], [-13.345, 9.015, 15.864], [-11.377, 11.164, 19.01], [-13.299, 9.637, 18.55], [-11.36, 11.897, 16.551], [-9.375, 4.475, 16.284], [-7.558, 6.733, 18.946], [-9.474, 5.087, 18.762], [-7.512, 7.278, 16.445], [0.002, 0.033, 13.911], [-3.404, 3.35, 13.888], [-2.667, 0.707, 14.007], [-6.85, 6.64, 14.012], [-6.075, 4.039, 13.854], [-5.356, 1.366, 13.968], [-4.669, -1.321, 13.904], [-9.551, 7.301, 13.854], [-8.835, 4.699, 13.943], [-8.048, 2.068, 14.014], [-7.341, -0.638, 13.908], [-11.508, 5.314, 13.936], [-10.804, 2.637, 13.946], [-9.971, 0.057, 13.966], [-9.291, -2.625, 13.928], [-14.186, 5.929, 13.976], [-13.499, 3.248, 13.838], [-12.708, 0.669, 13.911], [-11.976, -1.971, 13.959], [-16.144, 3.895, 13.863], [-15.445, 1.323, 14.892], [-17.286, 5.069, 11.607], [-13.159, -0.882, 11.607], [-1.136, 1.102, 11.607], [-16.569, 2.424, 11.607], [-4.546, 4.408, 11.607], [-3.828, 1.763, 11.607], [-3.11, -0.882, 11.607], [-7.955, 7.713, 11.607], [-7.238, 5.069, 11.607], [-6.52, 2.424, 11.607], [-5.802, -0.22, 11.607], [-9.929, 5.73, 11.607], [-9.211, 3.085, 11.607], [-8.494, 0.441, 11.607], [-7.776, -2.204, 11.607], [-12.621, 6.391, 11.607], [-11.903, 3.746, 11.607], [-11.185, 1.102, 11.607], [-10.468, -1.543, 11.607], [-14.595, 4.408, 11.607], [-13.877, 1.763, 11.607], [-15.731, 5.509, 9.315], [-11.604, -0.441, 9.315], [-10.886, -3.085, 9.315], [-15.013, 2.865, 9.315], [-14.296, 0.22, 9.315], [-2.273, 2.204, 9.315], [-1.555, -0.441, 9.315], [-17.705, 3.526, 9.315], [-5.682, 5.509, 9.315], [-4.965, 2.865, 9.315], [-4.247, 0.22, 9.315], [-8.374, 6.17, 9.315], [-7.656, 3.526, 9.315], [-6.938, 0.882, 9.315], [-6.221, -1.763, 9.315], [-11.066, 6.832, 9.315], [-10.348, 4.187, 9.315], [-9.63, 1.543, 9.315], [-8.912, -1.102, 9.315], [-13.04, 4.848, 9.315], [-12.322, 2.204, 9.315], [-14.176, 5.95, 7.0], [-10.049, 0.0, 7.0], [-9.331, -2.644, 7.0], [-13.458, 3.306, 7.0], [-12.74, 0.661, 7.0], [-12.023, -1.983, 7.0], [0.0, 0.0, 7.0], [-16.15, 3.967, 7.0], [-15.432, 1.322, 7.0], [-3.409, 3.306, 7.0], [-2.692, 0.661, 7.0], [-6.819, 6.611, 7.0], [-6.101, 3.967, 7.0], [-5.383, 1.322, 7.0], [-4.666, -1.322, 7.0], [-9.51, 7.272, 7.0], [-8.793, 4.628, 7.0], [-8.075, 1.983, 7.0], [-7.357, -0.661, 7.0], [-11.484, 5.289, 7.0], [-10.767, 2.644, 7.0]]}, "structure_after_dft": {"cell_A": [[-7.537, 9.256, 0.0], [-11.305, -4.628, 0.0], [0.0, 0.0, 26.164]], "symbols": ["Ge", "Ge", "Se", "Se", "Ge", "Ge", "Se", "Se", "Ge", "Ge", "Se", "Se", "Ge", "Ge", "Se", "Se", "Ge", "Ge", "Se", "Se", "Ge", "Ge", "Se", "Se", "Ge", "Ge", "Se", "Se", "Ge", "Ge", "Se", "Se", "Pt", "Pt", "Pt", "Pt", "Pt", "Pt", "Pt", "Pt", "Pt", "Pt", "Pt", "Pt", "Pt", "Pt", "Pt", "Pt", "Pt", "Pt", "Pt", "Pt", "Pt", "Pt", "Pt", "Pt", "Pt", "Pt", "Pt", "Pt", "Pt", "Pt", "Pt", "Pt", "Pt", "Pt", "Pt", "Pt", "Pt", "Pt", "Pt", "Pt", "Pt", "Pt", "Pt", "Pt", "Pt", "Pt", "Pt", "Pt", "Pt", "Pt", "Pt", "Pt", "Pt", "Pt", "Pt", "Pt", "Pt", "Pt", "Pt", "Pt", "Pt", "Pt", "Pt", "Pt", "Pt", "Pt", "Pt", "Pt", "Pt", "Pt", "Pt", "Pt", "Pt", "Pt", "Pt", "Pt", "Pt", "Pt", "Pt", "Pt", "Pt", "Pt", "Pt", "Pt"], "positions_A": [[-24.462, 8.911, 16.229], [-22.647, 11.316, 19.115], [-24.449, 9.557, 18.727], [-22.971, 12.319, 16.812], [-20.772, 3.872, 15.953], [-18.962, 6.492, 19.004], [-20.755, 4.8, 18.498], [-19.192, 7.308, 16.473], [-21.274, 9.476, 15.93], [-18.836, 11.448, 18.712], [-20.759, 9.828, 18.376], [-18.77, 12.385, 16.343], [-17.296, 5.054, 15.78], [-15.222, 6.578, 19.354], [-17.126, 4.944, 19.284], [-15.278, 7.059, 16.872], [-17.116, 8.496, 16.166], [-15.034, 11.103, 18.752], [-17.072, 9.646, 18.415], [-15.229, 12.066, 16.441], [-13.447, 4.439, 15.962], [-11.31, 6.5, 19.235], [-13.298, 4.985, 18.678], [-11.241, 6.889, 16.75], [-13.373, 9.015, 15.7], [-11.297, 11.036, 18.869], [-13.156, 9.455, 18.265], [-11.277, 11.964, 16.431], [-9.401, 5.012, 16.316], [-7.51, 6.588, 19.108], [-9.36, 4.85, 18.999], [-7.529, 7.041, 16.595], [-0.022, -0.002, 13.893], [-3.387, 3.32, 13.878], [-2.675, 0.654, 14.015], [-6.85, 6.624, 13.904], [-6.04, 4.046, 13.833], [-5.361, 1.381, 13.911], [-4.678, -1.335, 13.882], [-9.546, 7.268, 13.811], [-8.844, 4.671, 13.907], [-8.016, 2.091, 14.032], [-7.359, -0.656, 13.868], [-11.506, 5.296, 13.837], [-10.799, 2.636, 13.956], [-9.963, 0.059, 13.974], [-9.303, -2.62, 13.865], [-14.16, 5.88, 13.994], [-13.551, 3.201, 13.828], [-12.649, 0.641, 13.866], [-11.981, -2.006, 13.935], [-16.179, 3.932, 13.822], [-15.629, 1.434, 15.036], [-17.286, 5.069, 11.582], [-13.159, -0.882, 11.582], [-1.136, 1.102, 11.582], [-16.569, 2.424, 11.582], [-4.546, 4.408, 11.582], [-3.828, 1.763, 11.582], [-3.11, -0.882, 11.582], [-7.955, 7.713, 11.582], [-7.238, 5.069, 11.582], [-6.52, 2.424, 11.582], [-5.802, -0.22, 11.582], [-9.929, 5.73, 11.582], [-9.211, 3.085, 11.582], [-8.494, 0.441, 11.582], [-7.776, -2.204, 11.582], [-12.621, 6.391, 11.582], [-11.903, 3.746, 11.582], [-11.185, 1.102, 11.582], [-10.468, -1.543, 11.582], [-14.595, 4.408, 11.582], [-13.877, 1.763, 11.582], [-15.731, 5.509, 9.308], [-11.604, -0.441, 9.308], [-10.886, -3.085, 9.308], [-15.013, 2.865, 9.308], [-14.296, 0.22, 9.308], [-2.273, 2.204, 9.308], [-1.555, -0.441, 9.308], [-17.705, 3.526, 9.308], [-5.682, 5.509, 9.308], [-4.965, 2.865, 9.308], [-4.247, 0.22, 9.308], [-8.374, 6.17, 9.308], [-7.656, 3.526, 9.308], [-6.938, 0.882, 9.308], [-6.221, -1.763, 9.308], [-11.066, 6.832, 9.308], [-10.348, 4.187, 9.308], [-9.63, 1.543, 9.308], [-8.912, -1.102, 9.308], [-13.04, 4.848, 9.308], [-12.322, 2.204, 9.308], [-14.176, 5.95, 7.009], [-10.049, 0.0, 7.009], [-9.331, -2.644, 7.009], [-13.458, 3.306, 7.009], [-12.74, 0.661, 7.009], [-12.023, -1.983, 7.009], [0.0, 0.0, 7.009], [-16.15, 3.967, 7.009], [-15.432, 1.322, 7.009], [-3.409, 3.306, 7.009], [-2.692, 0.661, 7.009], [-6.819, 6.611, 7.009], [-6.101, 3.967, 7.009], [-5.383, 1.322, 7.009], [-4.666, -1.322, 7.009], [-9.51, 7.272, 7.009], [-8.793, 4.628, 7.009], [-8.075, 1.983, 7.009], [-7.357, -0.661, 7.009], [-11.484, 5.289, 7.009], [-10.767, 2.644, 7.009]]}}, {"contact_thickness": "5 planes", "contact_strains": [0.0101, -0.014], "area_A2": 139.51, "weight": 0.5, "values": {"electron_barrier_eV": 1.141, "hole_barrier_eV": 0.729, "work_function_of_slab_underside_eV": 5.842, "vacuum_level_change_on_adding_sheet_eV": -1.303, "rigid_work_of_separation_J_per_m2": 2.501, "spacing_between_outer_planes_A": 2.091}, "largest_force_eV_per_A": 0.039, "structure_from_learned_potential": {"cell_A": [[-7.537, 9.256, 0.0], [-11.305, -4.628, 0.0], [0.0, 0.0, 28.48]], "symbols": ["Ge", "Ge", "Se", "Se", "Ge", "Ge", "Se", "Se", "Ge", "Ge", "Se", "Se", "Ge", "Ge", "Se", "Se", "Ge", "Ge", "Se", "Se", "Ge", "Ge", "Se", "Se", "Ge", "Ge", "Se", "Se", "Ge", "Ge", "Se", "Se", "Pt", "Pt", "Pt", "Pt", "Pt", "Pt", "Pt", "Pt", "Pt", "Pt", "Pt", "Pt", "Pt", "Pt", "Pt", "Pt", "Pt", "Pt", "Pt", "Pt", "Pt", "Pt", "Pt", "Pt", "Pt", "Pt", "Pt", "Pt", "Pt", "Pt", "Pt", "Pt", "Pt", "Pt", "Pt", "Pt", "Pt", "Pt", "Pt", "Pt", "Pt", "Pt", "Pt", "Pt", "Pt", "Pt", "Pt", "Pt", "Pt", "Pt", "Pt", "Pt", "Pt", "Pt", "Pt", "Pt", "Pt", "Pt", "Pt", "Pt", "Pt", "Pt", "Pt", "Pt", "Pt", "Pt", "Pt", "Pt", "Pt", "Pt", "Pt", "Pt", "Pt", "Pt", "Pt", "Pt", "Pt", "Pt", "Pt", "Pt", "Pt", "Pt", "Pt", "Pt", "Pt", "Pt", "Pt", "Pt", "Pt", "Pt", "Pt", "Pt", "Pt", "Pt", "Pt", "Pt", "Pt", "Pt", "Pt", "Pt", "Pt", "Pt", "Pt", "Pt", "Pt"], "positions_A": [[-21.568, 12.76, 18.683], [-19.645, 14.258, 21.478], [-21.568, 12.623, 21.332], [-19.548, 14.516, 18.81], [-17.953, 7.753, 18.043], [-15.848, 9.715, 20.992], [-17.734, 8.144, 20.572], [-15.893, 10.928, 18.664], [-18.092, 12.254, 18.639], [-16.139, 14.386, 21.258], [-17.852, 12.51, 21.329], [-16.045, 14.69, 18.667], [-13.87, 7.307, 18.122], [-12.304, 9.602, 21.13], [-14.088, 7.957, 20.64], [-12.522, 10.68, 18.792], [-14.321, 12.924, 18.605], [-12.152, 14.613, 21.216], [-14.049, 12.932, 21.15], [-12.066, 15.446, 18.714], [-10.521, 8.365, 18.023], [-8.606, 9.558, 21.345], [-10.456, 7.992, 20.568], [-8.514, 10.488, 19.023], [-10.452, 11.954, 18.531], [-8.382, 14.352, 21.13], [-10.394, 12.812, 20.928], [-8.626, 15.165, 18.756], [-6.267, 8.011, 18.171], [-4.798, 9.55, 21.48], [-6.744, 7.957, 20.764], [-4.541, 10.016, 19.052], [-0.003, -0.008, 16.344], [-3.36, 3.346, 16.277], [-2.658, 0.694, 16.19], [-6.843, 6.577, 16.207], [-6.096, 3.932, 16.281], [-5.351, 1.302, 16.291], [-4.69, -1.339, 16.327], [-9.496, 7.235, 16.192], [-8.823, 4.633, 16.261], [-8.062, 1.931, 16.219], [-7.371, -0.67, 16.309], [-11.55, 5.266, 16.276], [-10.757, 2.686, 16.222], [-10.029, 0.051, 16.227], [-9.329, -2.667, 16.232], [-14.23, 5.91, 16.164], [-13.527, 3.308, 16.273], [-12.712, 0.723, 16.316], [-12.014, -1.956, 16.216], [-16.168, 3.962, 16.183], [-15.451, 1.288, 16.267], [-17.286, 5.069, 13.902], [-13.159, -0.882, 13.902], [-1.136, 1.102, 13.902], [-16.569, 2.424, 13.902], [-4.546, 4.408, 13.902], [-3.828, 1.763, 13.902], [-3.11, -0.882, 13.902], [-7.955, 7.713, 13.902], [-7.238, 5.069, 13.902], [-6.52, 2.424, 13.902], [-5.802, -0.22, 13.902], [-9.929, 5.73, 13.902], [-9.211, 3.085, 13.902], [-8.494, 0.441, 13.902], [-7.776, -2.204, 13.902], [-12.621, 6.391, 13.902], [-11.903, 3.746, 13.902], [-11.185, 1.102, 13.902], [-10.468, -1.543, 13.902], [-14.595, 4.408, 13.902], [-13.877, 1.763, 13.902], [-15.731, 5.509, 11.6], [-11.604, -0.441, 11.6], [-10.886, -3.085, 11.6], [-15.013, 2.865, 11.6], [-14.296, 0.22, 11.6], [-2.273, 2.204, 11.6], [-1.555, -0.441, 11.6], [-17.705, 3.526, 11.6], [-5.682, 5.509, 11.6], [-4.965, 2.865, 11.6], [-4.247, 0.22, 11.6], [-8.374, 6.17, 11.6], [-7.656, 3.526, 11.6], [-6.938, 0.882, 11.6], [-6.221, -1.763, 11.6], [-11.066, 6.832, 11.6], [-10.348, 4.187, 11.6], [-9.63, 1.543, 11.6], [-8.912, -1.102, 11.6], [-13.04, 4.848, 11.6], [-12.322, 2.204, 11.6], [-14.176, 5.95, 9.318], [-10.049, 0.0, 9.318], [-9.331, -2.644, 9.318], [-13.458, 3.306, 9.318], [-12.74, 0.661, 9.318], [-12.023, -1.983, 9.318], [0.0, 0.0, 9.318], [-16.15, 3.967, 9.318], [-15.432, 1.322, 9.318], [-3.409, 3.306, 9.318], [-2.692, 0.661, 9.318], [-6.819, 6.611, 9.318], [-6.101, 3.967, 9.318], [-5.383, 1.322, 9.318], [-4.666, -1.322, 9.318], [-9.51, 7.272, 9.318], [-8.793, 4.628, 9.318], [-8.075, 1.983, 9.318], [-7.357, -0.661, 9.318], [-11.484, 5.289, 9.318], [-10.767, 2.644, 9.318], [-12.621, 6.391, 7.0], [-8.494, 0.441, 7.0], [-7.776, -2.204, 7.0], [-11.903, 3.746, 7.0], [-11.185, 1.102, 7.0], [-10.468, -1.543, 7.0], [-17.286, 5.069, 7.0], [-14.595, 4.408, 7.0], [-13.877, 1.763, 7.0], [-13.159, -0.882, 7.0], [-1.136, 1.102, 7.0], [-16.569, 2.424, 7.0], [-4.546, 4.408, 7.0], [-3.828, 1.763, 7.0], [-3.11, -0.882, 7.0], [-7.955, 7.713, 7.0], [-7.238, 5.069, 7.0], [-6.52, 2.424, 7.0], [-5.802, -0.22, 7.0], [-9.929, 5.73, 7.0], [-9.211, 3.085, 7.0]]}, "structure_after_dft": {"cell_A": [[-7.537, 9.256, 0.0], [-11.305, -4.628, 0.0], [0.0, 0.0, 28.48]], "symbols": ["Ge", "Ge", "Se", "Se", "Ge", "Ge", "Se", "Se", "Ge", "Ge", "Se", "Se", "Ge", "Ge", "Se", "Se", "Ge", "Ge", "Se", "Se", "Ge", "Ge", "Se", "Se", "Ge", "Ge", "Se", "Se", "Ge", "Ge", "Se", "Se", "Pt", "Pt", "Pt", "Pt", "Pt", "Pt", "Pt", "Pt", "Pt", "Pt", "Pt", "Pt", "Pt", "Pt", "Pt", "Pt", "Pt", "Pt", "Pt", "Pt", "Pt", "Pt", "Pt", "Pt", "Pt", "Pt", "Pt", "Pt", "Pt", "Pt", "Pt", "Pt", "Pt", "Pt", "Pt", "Pt", "Pt", "Pt", "Pt", "Pt", "Pt", "Pt", "Pt", "Pt", "Pt", "Pt", "Pt", "Pt", "Pt", "Pt", "Pt", "Pt", "Pt", "Pt", "Pt", "Pt", "Pt", "Pt", "Pt", "Pt", "Pt", "Pt", "Pt", "Pt", "Pt", "Pt", "Pt", "Pt", "Pt", "Pt", "Pt", "Pt", "Pt", "Pt", "Pt", "Pt", "Pt", "Pt", "Pt", "Pt", "Pt", "Pt", "Pt", "Pt", "Pt", "Pt", "Pt", "Pt", "Pt", "Pt", "Pt", "Pt", "Pt", "Pt", "Pt", "Pt", "Pt", "Pt", "Pt", "Pt", "Pt", "Pt", "Pt", "Pt", "Pt"], "positions_A": [[-21.516, 12.747, 18.637], [-19.652, 14.226, 21.518], [-21.535, 12.528, 21.369], [-19.603, 14.549, 18.87], [-17.939, 7.71, 18.008], [-15.849, 9.774, 20.966], [-17.701, 8.174, 20.518], [-15.855, 10.951, 18.627], [-17.992, 12.392, 18.554], [-16.105, 14.329, 21.32], [-17.832, 12.531, 21.519], [-16.148, 14.584, 18.715], [-13.816, 7.22, 18.095], [-12.262, 9.565, 21.071], [-14.124, 8.002, 20.598], [-12.466, 10.674, 18.767], [-14.323, 12.939, 18.587], [-12.1, 14.633, 21.135], [-13.989, 12.915, 21.116], [-12.029, 15.482, 18.682], [-10.488, 8.383, 17.987], [-8.636, 9.393, 21.44], [-10.469, 7.872, 20.519], [-8.44, 10.44, 19.169], [-10.336, 11.834, 18.434], [-8.354, 14.39, 21.063], [-10.349, 12.844, 20.793], [-8.554, 15.258, 18.736], [-6.224, 8.084, 18.14], [-4.779, 9.404, 21.543], [-6.748, 7.848, 20.784], [-4.53, 9.948, 19.138], [0.024, -0.001, 16.27], [-3.368, 3.361, 16.244], [-2.643, 0.709, 16.163], [-6.838, 6.595, 16.195], [-6.098, 3.928, 16.266], [-5.337, 1.299, 16.246], [-4.668, -1.339, 16.281], [-9.49, 7.254, 16.154], [-8.775, 4.66, 16.208], [-8.062, 1.919, 16.174], [-7.34, -0.69, 16.292], [-11.546, 5.27, 16.238], [-10.727, 2.703, 16.168], [-10.023, 0.049, 16.21], [-9.324, -2.654, 16.182], [-14.228, 5.905, 16.116], [-13.521, 3.31, 16.212], [-12.686, 0.754, 16.301], [-12.017, -1.936, 16.207], [-16.158, 3.948, 16.132], [-15.459, 1.285, 16.241], [-17.286, 5.069, 13.873], [-13.159, -0.882, 13.873], [-1.136, 1.102, 13.873], [-16.569, 2.424, 13.873], [-4.546, 4.408, 13.873], [-3.828, 1.763, 13.873], [-3.11, -0.882, 13.873], [-7.955, 7.713, 13.873], [-7.238, 5.069, 13.873], [-6.52, 2.424, 13.873], [-5.802, -0.22, 13.873], [-9.929, 5.73, 13.873], [-9.211, 3.085, 13.873], [-8.494, 0.441, 13.873], [-7.776, -2.204, 13.873], [-12.621, 6.391, 13.873], [-11.903, 3.746, 13.873], [-11.185, 1.102, 13.873], [-10.468, -1.543, 13.873], [-14.595, 4.408, 13.873], [-13.877, 1.763, 13.873], [-15.731, 5.509, 11.603], [-11.604, -0.441, 11.603], [-10.886, -3.085, 11.603], [-15.013, 2.865, 11.603], [-14.296, 0.22, 11.603], [-2.273, 2.204, 11.603], [-1.555, -0.441, 11.603], [-17.705, 3.526, 11.603], [-5.682, 5.509, 11.603], [-4.965, 2.865, 11.603], [-4.247, 0.22, 11.603], [-8.374, 6.17, 11.603], [-7.656, 3.526, 11.603], [-6.938, 0.882, 11.603], [-6.221, -1.763, 11.603], [-11.066, 6.832, 11.603], [-10.348, 4.187, 11.603], [-9.63, 1.543, 11.603], [-8.912, -1.102, 11.603], [-13.04, 4.848, 11.603], [-12.322, 2.204, 11.603], [-14.176, 5.95, 9.341], [-10.049, 0.0, 9.341], [-9.331, -2.644, 9.341], [-13.458, 3.306, 9.341], [-12.74, 0.661, 9.341], [-12.023, -1.983, 9.341], [0.0, 0.0, 9.341], [-16.15, 3.967, 9.341], [-15.432, 1.322, 9.341], [-3.409, 3.306, 9.341], [-2.692, 0.661, 9.341], [-6.819, 6.611, 9.341], [-6.101, 3.967, 9.341], [-5.383, 1.322, 9.341], [-4.666, -1.322, 9.341], [-9.51, 7.272, 9.341], [-8.793, 4.628, 9.341], [-8.075, 1.983, 9.341], [-7.357, -0.661, 9.341], [-11.484, 5.289, 9.341], [-10.767, 2.644, 9.341], [-12.621, 6.391, 7.045], [-8.494, 0.441, 7.045], [-7.776, -2.204, 7.045], [-11.903, 3.746, 7.045], [-11.185, 1.102, 7.045], [-10.468, -1.543, 7.045], [-17.286, 5.069, 7.045], [-14.595, 4.408, 7.045], [-13.877, 1.763, 7.045], [-13.159, -0.882, 7.045], [-1.136, 1.102, 7.045], [-16.569, 2.424, 7.045], [-4.546, 4.408, 7.045], [-3.828, 1.763, 7.045], [-3.11, -0.882, 7.045], [-7.955, 7.713, 7.045], [-7.238, 5.069, 7.045], [-6.52, 2.424, 7.045], [-5.802, -0.22, 7.045], [-9.929, 5.73, 7.045], [-9.211, 3.085, 7.045]]}}], "notes_on_the_results": {"notes": ["in the first cell, the contact's top atoms have rearranged, by up to 1.10 Å over the learned potential's relaxation and DFT's, while the slab's underside was held flat, so the barriers and the step in the vacuum level include any change that this makes in the contact", "in the first cell, the atoms of the sheet's two lowest planes lie from 1.75 to 2.92 Å over the contact's top plane, and the barriers are means over places that differ by up to 0.68 eV", "in the second cell, the atoms of the sheet's two lowest planes lie from 1.77 to 2.95 Å over the contact's top plane, and the barriers are means over places that differ by up to 0.58 eV", "a bond in the sheet has changed by over 10%, so the barriers only say where the free sheet's edges would lie"]}, "run_times": ["starting structure from the learned potential PET-MAD, 2 runs (116 to 137 atoms): 193 to 202 s each on 16 vCPUs (AMD EPYC).", "r²SCAN+rVV10 relaxation in our DFT code, 2 runs (116 to 137 atoms): 1,481 to 3,695 s each on 60 vCPUs (AMD EPYC).", "r²SCAN+rVV10 single point in our DFT code, 2 runs (116 to 137 atoms): 281 to 355 s each on 60 vCPUs (AMD EPYC).", "r²SCAN+rVV10 single points on the whole and its two parts in our DFT code, 2 runs (116 to 137 atoms): 272 to 582 s each on 60 vCPUs (AMD EPYC)."]}